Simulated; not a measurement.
{"formula": "Sc12Ni6Si", "space_group": "Im-3", "property": "magnetic moments under pressure", "method": {"name": "r²SCAN, from cells of slightly less and more volume with the shape and atoms relaxed, at 0 K", "program": "dft", "known_error": "In our tests of r²SCAN on three strongly magnetic metals, the net moment's fall with pressure was within 12% of the measured one in two of them, but three times too small in YFe₂, and in 29 crystals whose d ln m/d ln V was 1 or more, another meta-GGA found no magnetic order in half, and typically differed by a factor of two in the rest."}, "caution": "Some of these results are doubtful; see the notes after them.", "structure": {"cell": {"a": 8.93}, "sites": [["Sc", "24g", 0, 0.1867, 0.2965], ["Ni", "12e", 0.1328, 0, 0.5], ["Si", "2a", 0, 0, 0]], "relaxed_in": "r²SCAN", "starting_structure": "a calculated one from the Alexandria database"}, "values": {"log_moment_slope_with_log_volume": null, "hydrostatic_bulk_modulus_GPa": 83.2}, "ground_state": {"method": "r²SCAN", "program": "dft", "energy_above_hull_meV_per_atom": 35, "magnetic_order": "ferromagnetic", "kind_of_order_is_decided_in_this_method": false}, "notes_on_the_results": {"notes": ["With 2% less and more volume (steps of 0.02 in ln V), and the shape and atoms relaxed, in the same magnetic order, the pressure changes by +1.73 and −1.60 GPa, which is a bulk modulus of 83.2 GPa.", "The moments are too weak for a slope, at 0.039 μB per atom. From the squeezed cell to the stretched one, the integral of the spin density's size is 0.039, 0.039 and 0.037 μB per atom.", "Its elastic constants didn't settle whether the structure is mechanically stable, and these results are for it with its symmetry kept.", "The remaining notes are on the crystal's structure and ground state.", "DFT often gives a metal weak moments that the real one lacks, so this one's may not be real."]}, "run_times": {"this_property": ["r²SCAN relaxation in a fixed cell, 3 runs (19 atoms, 256 k-points, spin-polarised): from 42 s (2 steps) to 2.0 min (5 steps) on 16 vCPUs (Intel Xeon), summing to 4.5 min."]}}